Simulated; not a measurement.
{"formula": "Y2FeGa8", "space_group": "P4/mmm", "property": "magnetic ground state among collinear orders", "method": {"name": "r²SCAN", "program": "dft", "known_error": "On metals of V to Ni other than oxides and halides in our tests, it told rightly whether a magnet has a net moment or is an antiferromagnet in 82 of 96, made strong magnets' net moments 14% too large on average, and gave moments to 13 of 22 that have no magnetic order. Its competing phases and elements may have used any of our builds. Put on one zero, their energies agreed within 0.13 meV per atom in nine of ten, but about one magnetic run in fifty ended in another state."}, "notes": ["The moments are spins alone, and a site's is that within a sphere whose radius is about 0.4 of its atom's shortest bond.", "r²SCAN puts the magnetic metals Cr, Fe and Co too low in energy beside many of their compounds, so one that has been made can seem unstable, most of all where that element is among its competing phases.", "Plain r²SCAN's moments in the antiferromagnetic metals that we tested were about right where the measured ones are large, but 1 to 2 μB too high where those are about 2 μB or less. Plain r²SCAN also gives moments, small or large, to many metals that have no magnetic order."], "caution": "Some of these results are doubtful; see the notes after them.", "structure": {"cell": {"a": 4.222, "c": 11.124}, "sites": [["Y", "2g", 0, 0, 0.3074], ["Fe", "1a", 0, 0, 0], ["Ga", "2e", 0, 0.5, 0.5], ["Ga", "2h", 0.5, 0.5, 0.3058], ["Ga", "4i", 0, 0.5, 0.1168]], "relaxed_in": "r²SCAN", "starting_structure": "a calculated one from the Alexandria database"}, "values": {"magnetic_order": "antiferromagnetic", "kind_of_order_is_decided_in_this_method": true, "net_moment_μB_per_formula_unit": 0.0, "site_moments_μB": {"Fe": [2.05, -2.05]}, "list_of_orders": [{"order": "the ground state's order (spins opposed in all of the Fe–Fe pairs at 4.22 Å and all at 11.14 Å)", "energy_meV_per_magnetic_atom": -173}, {"order": "spins opposed in all of the Fe–Fe pairs at 4.22 Å and none at 11.14 Å", "energy_meV_per_magnetic_atom": -160}, {"order": "spins opposed in half of the Fe–Fe pairs at 4.22 Å and none at 11.14 Å", "energy_meV_per_magnetic_atom": -55}, {"order": "spins opposed in half of the Fe–Fe pairs at 4.22 Å and all at 11.14 Å", "energy_meV_per_magnetic_atom": -46}, {"order": "parallel spins", "energy_meV_per_magnetic_atom": 0}]}, "ground_state": {"method": "r²SCAN", "program": "dft", "energy_above_hull_meV_per_atom": 30}, "notes_on_the_results": {"notes": ["By their coarse meshes of k-points, the list's energies can be several meV off.", "Spins are opposed in all of the Fe–Fe pairs at 4.22 Å and in none at 5.97 Å. The spins form alternating (111) layers, 2.9 Å apart.", "This is the lowest state found from 11 collinear starts. The list's distances and energies, per Fe, are from rougher runs with fewer k-points, on the structure relaxed from parallel spins. With the two compared states relaxed and with the full k-points, this state lies 170 meV per Fe below parallel spins. The list leaves out further states, from −21 up."]}}